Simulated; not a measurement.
{"film": "NiAl", "face": "NiAl(100)", "precursor": "Ni(tmeda)Cl2", "co_reactants": ["Al(CH3)3", "H2"], "abbreviations": {"tmeda": "tetramethylethylenediamine, C6H16N2"}, "about": "A calculated cycle of thermal atomic layer deposition (ALD), in growth on one face of the film itself, so it says nothing of nucleation on another material. Its values are calculated, and use a measurement only where they say so. The precursor and the process may never have been tried, and volatility wasn't calculated. * marks an adsorbed species, (g) a gas and (s) a solid. Formulas show which atoms are joined, and no multiple bonds.", "caveat": "In rev-vdW-DF2's tests of this slab with Cl, CO and an adatom, a finer k-mesh than the energies' moved an energy of adsorption by up to 0.02 eV (1.4%), a wider cell (where the site was the same) by 0.007 eV (0.4%), and more held layers by 0.03 eV (1.9%), where the percentages are of those energies' mean size.", "series": ["Thermal ALD on NiAl(100) with Al(CH3)3 and then H2, in which the metal's precursor changes", "Thermal ALD on NiAl(100) from Ni(tmeda)Cl2, in which the co-reactant changes", "Thermal ALD from Ni(tmeda)Cl2 and Al(CH3)3 and then H2, in which the film or its face changes"], "conditions": "Ni(tmeda)Cl2 at 10 Pa for 2 s, then Al(CH3)3 at 100 Pa for 10 s, then H2 at 100 Pa for 10 s, each followed by 5 s in vacuum. Single Al(CH3)3 units are in equilibrium with larger molecules, which are taken to land as such units with no barrier.", "method": {"slab": "The slab was cut from the crystal at rev-vdW-DF2's lattice (a = 2.881 Å), and is 8.6 Å thick, with its lowest 57% of atoms held and Al outermost. In rev-vdW-DF2 its surface energy is 26% above that of the lowest face that was tried, (110), at chemical potentials midway between those of the film's equilibria with its two neighbouring solids.", "dft": "Plane-wave PAW DFT in our DFT code. Each adsorbed fragment and each step was calculated alone on a slab about 11 to 14 Å wide. Learned potentials proposed poses and paths, and rev-vdW-DF2 gave the structures and the adsorbates' harmonic vibrations. r²SCAN+rVV10, optB88-vdW and RPBE are single points on those. optB88-vdW is close kin to rev-vdW-DF2, so their agreement shows little. RPBE has no dispersion, and can leave a molecule unbound on those structures, which acts as a false barrier to its landing, so its kinetics means little for bulky precursors.", "network": "The steps were listed by rule: the loss of each ligand, the scissions of small fragments, chosen transfers of H and of ligands, and the ways to volatile products. A step outside that list may be faster. A metal complex or silane that any of our cycles doses is taken only in the pose in which it lands, even where a step makes it on the face. Some have a form that is lower by 0.2 to about 2 eV, so such a step can be far too slow. A larger ligand breaks down only by the one or two routes that a rough search with the learned potential PET-MAD found easiest, and takes H in one order. That choice matters: for one Ru precursor, adding other cycles' carbon fragments cut the growth 7 to 600 times, and the precursor's own deposition thousands of times. The co-reactant by itself runs on all this cycle's steps, which depend on the precursor's ligands, so its own deposit, and whether growth counts as self-limited, can differ greatly between cycles on one face.", "rates": "Harmonic transition-state theory, on the adsorbates' own modes less a saddle's lowest, with those under 50 cm⁻¹ raised to that, and ideal gases with their full entropy. There's no tunnelling, and equivalent paths count once. Diffusion and a molecule's landing in its adsorbed state are assumed to have no barrier. An atom joins or leaves a solid, with no barrier, as a bare adatom. On a flat face a lone one usually lies well above the solid, so the last ligand may leave more easily at a real step or island. A metal atom can also do so with one of the face's O, as at a kink, and in a further run with one halogen. Either can give etching, which may or may not be real. Where DFT's layers of a compound film's own elements, or of Al or Zn, gather into islands, atoms also pass straight between those and the solids, which can speed etching as well as growth, though a step's values are a lone adatom's. Other atoms first have to leave theirs.", "simulation": "Our own mean-field rate equations, with 15 sites a nm² and nothing fitted to measurements, ran from the clean face for up to 100 cycles. Residues can go on building up for thousands, so even a growth that isn't marked as still changing may later fall, or stop. By-products never return, one with a metal, Si or B but no C or H leaves no faster than its vapour pressure in that functional allows (where it isn't also a reactant, and the calculated solids and 100 Pa of O2 can make it up; RPBE's is often many powers of ten above the others', and can give false etching), and the face keeps its structure. In a cycle, residues stay on top and block the face, and a solid that their chemical potentials favour is only noted. The precursor was also run by itself, on the steps that all its cycles on this face share, and once more with its metal's carbides, nitrides, oxides and phosphides free to grow and one atomic layer of the film within reach. Any carbon of its own can also become graphite, with no barrier, in a third such run, and in no other. In those three its own O, and its N except on a nitride, are crowded as its other fragments are. No other solid has a surface of its own, so the model can miss the growth of an oxide that ends a real window. The cycles ended sooner only where they repeated exactly, or were very slow to integrate. Any others are marked as still changing if their deposit varied by over 5% plus 0.005 atoms a nm² in the last 30, unless they swing. A swing's mean can depend on the time steps. The metal and each calculated compound of the film's two elements can grow, with no barrier to nucleation or to mixing, though a bare metal atom reaches a compound only through its pure solid, and one atomic layer of the earlier film can react in each cycle, or in the whole of a reactant's run by itself. Many windows rest on that depth. Bare foreign adatoms that are under 1e-20 a site name no solid, unless the face also holds islands of them, or bare carbon chains.", "crowding": "A fragment's binding weakens as in DFT's layers of it, or of one with the same two or more atoms other than H, and steeply beyond the densest, which a small cell can make too sharp for a large ligand. Any other, and NH3, is raised by the layer's spreading pressure times its van der Waals footprint, and if it's volatile by at most its binding. Any attraction in DFT's layers is left out, unless single atoms gather into islands. A gas with a calculated vapour pressure counts as volatile above 1e-4 Pa, a sharp switch that can itself start or stop the growth. Only this cycle's own layers lend their curves, so another cycle on this face may crowd the same fragment differently. A molecule that may lie on top of the layer takes almost no room, so one that evaporates slowly can pile up past a layer. A metal complex's saddle is raised as its reactants are, and any other by the mean of its two sides. There are no hydrogen bonds between unlike species, so NH3 and H2O are hindered too much. In 5678 of our rev-vdW-DF2 calculations of a fragment or a saddle in a layer of another, made after this rule was chosen, the mean rise was 0.52 eV, and 0.80 eV by this rule, whose mean error was 0.50 eV (77% of the rises' mean size). 40% of those layers were of O, CO, Cl or F, and 75% on pure metals. A full layer can jam, since a step's products need their whole size in it, which can give a false lack of growth. Growth can be very sensitive to those sizes: making one residue 7% smaller cut one cycle's a hundredfold, and giving fragments that differ only in H their own sizes, in place of one, moved some onsets by over 200 K, in several functionals alike. The model also assumes that H crowds only H, that bare metal atoms crowd only each other, that a co-reactant's own O, N, halogen, Si, B, Al or Zn species crowd only each other (but for O beside a halide or oxide precursor), and that all the rest crowd each other. In DFT's layers those groups do crowd each other. The assumption stands in for a real layer's defects and for reactions on top of it, so the groups' amounts can add up to more than a real face holds. One further run has a single group. Where a layer was calculated in two cells, and its lone fragment binds more strongly in the wider one than in the narrower, that gain is left out, as is any smaller repulsion."}, "checks_against_measurements": ["This model missed our pass mark against published processes (70% of each outcome right, and temperatures within 50 K, better than guessing their median and 75% in order). So did an earlier version, whose cases guided its changes. It ran at its own doses, on flat faces, and is fitted to no case, but wasn't built blind to any. Growth counted, self-limited or not, at any temperature that the paper tried, unless one foreign solid stayed favoured. The figures are rev-vdW-DF2's. Its new cases are too few for a pass. Of 6 processes that grew the metal, it grew it in 3, but all of those are just old cases with one more dose. In 6 that grew an oxide or a nitride, it grew no metal, but nothing else either. For 7 precursors, its temperatures of decomposition were a mean 219 K from the published ones (42% of the absolute temperature; +162 K with its sign), or 120 K (23%; +40 K) if their carbon can become graphite, against 85 K for guessing their median. Many of the published ones are only upper bounds, and one is disputed. On the old cases, which are no test of the changes, it grew the metal in 19 of the 24 that did (RPBE in 4, and rev-vdW-DF2 in 2 if every adsorbate crowds every other), and wrongly in 3 of the 11 that didn't. It was off by 78 K (16%; +58 K) in 18 lowest reported temperatures of growth, against 47 K for guessing, and by 267 K (50%; +255 K) in 8 of decomposition, or 126 K (24%; +37 K) with graphite, against 86 K. Temperatures outside 50 to 650 °C count as those ends, and without graphite 9 of the 15 precursors didn't decompose below 650 °C. Most of the processes that grew the metal burn the ligands of Ru, Rh or Ir, and none confirms the model's growth from a chloride, or of a silicide or an aluminide.", "The model also missed our pass mark on published processes for Co, Cu, Ni, Pt, W and four nitrides, with no silicide or aluminide among them. They were listed beforehand, but the model was then changed after runs on closely related cycles, and a few weren't calculated. In rev-vdW-DF2 it grew the metal in 13 of 15 that did (7 if every adsorbate crowds every other, and 4 in RPBE), though two of those were only a Cu precursor's own decomposition. The count stayed at 13 until more of nitrogen's steps were added, which made it 14, but that came after these results had been seen, so the gain is no test. It grew the metal in just 2 of 12 more that had been set aside as poorer tests. It grew a conducting nitride in 2 of 10 that did, and only from 450 °C. Of 28 that gave an oxide, another nitride or nothing, it wrongly grew the conductor in 11 (4 with that crowding), and nothing in 14. With O₂ or O₃ as the only co-reactant, all 12 processes of Co, Cu, Ni and W really gave oxides, but it gave the metal in 7. It was off by a mean 122 K (23% of the absolute temperature; +89 K with its sign) in 11 lowest reported temperatures of growth, most of all on the nitrides, against 79 K for guessing their median. In 11 temperatures of decomposition, many only bounds and none on Cu or Ni, it was off by 264 K (51%; +264 K), or 135 K (26%; +84 K) with graphite, against 66 K. Those figures count as 650 °C the 2 that didn't grow below that, and the 7 that didn't decompose (1 with graphite).", "Against the tabulated enthalpies of 26 whole reactions of 12 precursors (halides, carbonyls and RuO₄), for each molecule of precursor, the mean absolute error was 1.57 eV (47% of the mean size) in rev-vdW-DF2, 1.59 (47%) in r²SCAN+rVV10, 1.94 (57%) in optB88-vdW and 1.76 (52%) in RPBE. Every one was too far uphill in every method, so the methods' spread doesn't show this error. VASP repeated three of them in all but RPBE, and was a further 0.05 to 0.36 eV uphill (2% to 13% of the error). In rev-vdW-DF2, 93 differences between them of over 0.3 eV (5.1 on average) were 15% off, and 95% had the right sign. So rev-vdW-DF2 missed our pass mark (0.5 eV and 15%). For 3 that burn two precursors' ligands, the mean absolute error was 5.53 eV (8.9% of the mean size) in rev-vdW-DF2, 4.46 (7.1%) in r²SCAN+rVV10, 5.67 (9.1%) in optB88-vdW and 4.88 (7.8%) in RPBE. So rev-vdW-DF2 missed our pass mark (the same).", "Against 15 barriers of small molecules on Ru, Rh, Ir and NiAl, derived from measurements (three are those of functionals that match molecular beams, one of them RPBE), the mean absolute error was 0.41 eV (46% of the mean size) in rev-vdW-DF2, 0.50 (55%) in r²SCAN+rVV10, 0.35 (39%) in optB88-vdW and 0.16 (18%) in RPBE. On average rev-vdW-DF2 put the 7 from the gas 0.56 eV (77%) too low, the 5 splittings on the surface 0.29 eV (31%) too low and the 3 recombinations 0.28 eV (22%) too high. In rev-vdW-DF2, 29 differences between them of over 0.2 eV (0.87 on average) were 58% off, and 86% had the right sign. So rev-vdW-DF2 missed our pass mark (0.2 eV and 25%, with differences under 50% off and 85% right in sign). RPBE met it. Trends between faces are barely tested. No measured case had a halogen, a precursor or a large ligand, or was on Mo or a silicide.", "Against 9 binding energies of H, O and small molecules on Ru, Rh and Ir, derived from measurements, the mean absolute error was 0.33 eV (29% of the mean size) in rev-vdW-DF2, 0.49 (43%) in r²SCAN+rVV10, 0.33 (29%) in optB88-vdW and 0.29 (25%) in RPBE. In rev-vdW-DF2, all of them were too strong. RPBE's error is mostly that of NH₃ and two alkanes, which it binds too weakly or not at all. In rev-vdW-DF2, 7 differences between them of over 0.2 eV (0.61 on average) were 25% off, and 100% had the right sign. So rev-vdW-DF2 missed our pass mark (0.2 eV and 25%, with differences under 50% off and 85% right in sign). Trends between faces are barely tested. No measured case had a halogen, a precursor or a large ligand, or was on Mo or a compound."], "this_network": {"fragments": 92, "steps": {"with a saddle": 129, "with no saddle on their lowest proposed path": 4, "with an estimated top": 8, "dropped, since a fragment of theirs falls apart by itself": 3, "left out for want of a value": 1}, "layers": 17, "left_out": ["AlCl* + H* → Al* + HCl*"]}, "how_steps_are_given": "Each functional's list is the reaction energy and the barrier (electronic, in eV), and log10 of the rate constant per second at 200, 300 and 400 °C. All are for the bare face, and count from reactants that lie apart, so crowding changes them. A rate is the constant times each reactant's coverage, and a landing's is for one site at its dose's pressure. The bonds and the prefactor are rev-vdW-DF2's, and the prefactor goes with the electronic barrier at 300 °C. The lists of fastest steps rank only scissions, chosen transfers and desorption, and not additions or most other reverse steps, which may be faster.", "cycle": {"simulation": "rev-vdW-DF2's at 325 °C", "outcome": "self-limited growth, off the film's composition, with solid C favoured", "its last cycle's balance for each Ni atom, to two figures, without traces but with side reactions, which an endless supply of gas can make huge": "Ni(tmeda)Cl2(g) + 3.8 Al(CH3)3(g) → 0.42 Ni2Al3(s) + 0.047 Ni3Al4(s) + 1.9 Al(CH3)2Cl(g) + 0.37 AlH(CH3)2(g) + 0.068 Al(CH3)Cl2(g) + 0.88 tmeda(g) + 0.09 CH3N(CH3)CH2CHNCH3(g) + 0.27 C2H4(g) + 0.093 C2H2(g) + 0.14 H2(g) + 5.8 CH3(g) + 0.38 CH4(g)", "route": "One closed route along that cycle's net flows, for one unit of Ni2Al3. Others run beside it, so its net reaction needn't be the balance. On balance this route takes up no H2.", "net": {"reaction": "2 Ni(tmeda)Cl2(g) + 7 Al(CH3)3(g) → Ni2Al3(s) + 4 Al(CH3)2Cl(g) + 2 tmeda(g) + 13 CH3(g)", "electronic energy, and free energy at 200, 300 and 400 °C with each gas at 1 bar, in eV": {"rev-vdW-DF2": [16.66, 8.6, 7.18, 5.79], "r²SCAN+rVV10": [15.81, 7.75, 6.34, 4.94], "optB88-vdW": [16.74, 8.68, 7.27, 5.87], "RPBE": [14.76, 6.7, 5.28, 3.88]}, "agreement": "The functionals agree on the sign at 300 °C, where they differ by up to 1.99 eV, or 31% of its mean size.", "by_other_methods": {"about": "Enthalpy at 298 K, partly from measurement. The gases and the solid's free atoms are in each method, in Gaussians, with rev-vdW-DF2's vibrations. The atoms condense by their elements' measured enthalpies of sublimation (CRC Handbook, 2000), and a compound forms from its elements in rev-vdW-DF2. It has no spin–orbit coupling, whose lowering of a heavy atom would put deposition further downhill. No rate or simulation uses it. Against the tabulated enthalpies of 12 reductions of gaseous halides and oxides by H₂, the mean absolute error was 0.46 eV (20% of the mean size) in ωB97M-V, 0.55 (23%) in ωB97M(2) and 0.35 (15%) in CCSD(T). So ωB97M-V missed our pass mark (0.5 eV and 15%). On the 26 reactions by which the slabs' methods were checked, the mean absolute error was 0.72 eV (21% of the mean size) in ωB97M-V, 0.85 (25%) in ωB97M(2) and 0.32 (9.4%) in CCSD(T). On the 3 that burn ligands, the mean absolute error was 1.68 eV (2.7% of the mean size) in ωB97M-V, 1.68 (2.7%) in ωB97M(2) and 0.32 (2.1%) in CCSD(T) (on the 1 that gave a value). No scored case had Rh or Ir. The double hybrid ωB97M(2) can break down on Ni and Co complexes: it gives 4.0 eV for Ni(CO)4 → Ni + 4 CO, over twice CCSD(T)'s 1.9. No scored case had Co.", "enthalpy_at_25_°C_eV": {"CCSD(T)": 16.96, "ωB97M-V": 17.26, "ωB97M(2)": 17.8}}}, "doses": [{"dose": "Ni(tmeda)Cl2", "sum": "2 Ni(tmeda)Cl2(g) + 4 Al(CH3)* + 8/3 Al* → 2/3 Ni3Al4(s) + 2 Al(CH3)2Cl(g) + 2 AlCl* + 2 tmeda(g)", "steps": [{"step": "Ni(tmeda)Cl2(g) → Ni(tmeda)Cl2*", "times": "2", "rev-vdW-DF2": [-5.21, 0.0, 3.7, 3.7, 3.6], "r²SCAN+rVV10": [-4.85, 0.0, 3.7, 3.7, 3.6], "optB88-vdW": [-5.31, 0.0, 3.7, 3.7, 3.6], "RPBE": [-3.3, 0.0, 3.7, 3.7, 3.6]}, {"step": "Al(CH3)* → Al* + CH3*", "times": "2", "note": "Its top isn't a converged saddle, but is held where a learned potential's was.", "rev-vdW-DF2": [-0.22, 0.78, 3.4, 4.8, 5.8], "r²SCAN+rVV10": [-0.27, 0.82, 3.0, 4.5, 5.5], "optB88-vdW": [-0.23, 0.81, 3.1, 4.6, 5.6], "RPBE": [0.01, 1.11, 0.0, 2.0, 3.4], "log10_prefactor": 11.7}, {"step": "Ni(tmeda)Cl2* + Al* → Ni(tmeda)Cl* + AlCl*", "times": "2", "rev-vdW-DF2": [-0.01, 0.61, 5.9, 7.0, 7.8], "r²SCAN+rVV10": [0.09, 0.74, 4.5, 5.9, 6.9], "optB88-vdW": [-0.02, 0.64, 5.6, 6.8, 7.6], "RPBE": [-0.39, 0.75, 4.4, 5.8, 6.8], "bonds_at_the_saddle": "Ni–Cl 4.22 Å, Cl–Al 2.69 Å", "log10_prefactor": 12.4}, {"step": "Ni(tmeda)Cl* → Ni(tmeda)* + Cl*", "times": "2", "rev-vdW-DF2": [-0.1, 0.17, 10.8, 11.1, 11.3], "r²SCAN+rVV10": [-0.02, 0.23, 10.1, 10.5, 10.8], "optB88-vdW": [-0.11, 0.16, 10.9, 11.2, 11.4], "RPBE": [-0.14, 0.16, 10.9, 11.2, 11.4], "bonds_at_the_saddle": "Ni–Cl 3.17 Å", "log10_prefactor": 12.6}, {"step": "Ni(tmeda)* → Ni* + tmeda*", "times": "2", "rev-vdW-DF2": [0.25, 0.81, 5.4, 6.8, 7.9], "r²SCAN+rVV10": [0.38, 0.92, 4.2, 5.9, 7.0], "optB88-vdW": [0.23, 0.78, 5.8, 7.2, 8.1], "RPBE": [0.28, 0.65, 7.1, 8.2, 9.1], "bonds_at_the_saddle": "Ni–N 2.91 Å", "log10_prefactor": 14.0}, {"step": "tmeda* → tmeda(g)", "times": "2", "rev-vdW-DF2": [1.74, 1.74, 1.8, 4.9, 7.0], "r²SCAN+rVV10": [1.89, 1.89, 0.3, 3.6, 5.9], "optB88-vdW": [1.83, 1.83, 1.0, 4.1, 6.3], "RPBE": [0.17, 0.17, 13.0, 13.1, 13.1], "log10_prefactor": 20.2}, {"step": "Al(CH3)* + Cl* → Al(CH3)Cl*", "times": "2", "rev-vdW-DF2": [0.55, 0.65, 5.8, 7.0, 7.8], "r²SCAN+rVV10": [0.61, 0.77, 4.5, 5.9, 7.0], "optB88-vdW": [0.54, 0.63, 6.0, 7.2, 8.0], "RPBE": [0.64, 0.72, 5.0, 6.3, 7.3], "bonds_at_the_saddle": "Al–Cl 2.99 Å", "log10_prefactor": 12.7}, {"step": "Al(CH3)Cl* + CH3* → Al(CH3)2Cl*", "times": "2", "rev-vdW-DF2": [0.46, 0.46, 6.7, 7.5, 8.1], "r²SCAN+rVV10": [0.4, 0.42, 7.2, 7.9, 8.4], "optB88-vdW": [0.49, 0.49, 6.5, 7.4, 8.0], "RPBE": [0.6, 0.6, 5.3, 6.3, 7.1], "bonds_at_the_saddle": "Al–C 2.42 Å", "log10_prefactor": 11.6}, {"step": "Al(CH3)2Cl* → Al(CH3)2Cl(g)", "times": "2", "rev-vdW-DF2": [1.97, 1.97, -2.6, 0.9, 3.4], "r²SCAN+rVV10": [2.16, 2.16, -4.6, -0.7, 2.0], "optB88-vdW": [2.01, 2.01, -3.0, 0.6, 3.1], "RPBE": [1.07, 1.07, 7.0, 8.8, 10.1], "log10_prefactor": 18.2}, {"step": "Ni* → Ni(s)", "times": "2", "reaction_energy_eV": {"rev-vdW-DF2": 0.21, "r²SCAN+rVV10": -0.05, "optB88-vdW": 0.28, "RPBE": 0.38}}, {"step": "2/3 Ni(s) + Al* → 1/3 Ni2Al3(s)", "times": "3", "reaction_energy_eV": {"rev-vdW-DF2": -0.52, "r²SCAN+rVV10": -0.55, "optB88-vdW": -0.47, "RPBE": -0.51}}, {"step": "3 Ni2Al3(s) → 2 Ni3Al4(s) + Al*", "times": "1/3", "reaction_energy_eV": {"rev-vdW-DF2": -0.03, "r²SCAN+rVV10": -0.07, "optB88-vdW": 0.04, "RPBE": -0.07}}]}, {"dose": "Al(CH3)3", "sum": "2/3 Ni3Al4(s) + 7 Al(CH3)3(g) + 2 AlCl* → Ni2Al3(s) + 2 Al(CH3)2Cl(g) + 4 Al(CH3)* + 8/3 Al* + 13 CH3(g)", "steps": [{"step": "Al(CH3)3(g) → Al(CH3)3*", "times": "7", "rev-vdW-DF2": [-1.49, 0.0, 5.0, 4.9, 4.9], "r²SCAN+rVV10": [-1.74, 0.0, 5.0, 4.9, 4.9], "optB88-vdW": [-1.47, 0.0, 5.0, 4.9, 4.9], "RPBE": [-0.5, 0.0, 3.9, 3.2, 2.8]}, {"step": "Al(CH3)3* → Al(CH3)2* + CH3*, with no saddle by assumption", "times": "7", "note": "Many starts of Al(CH3)3* fell apart as they relaxed on the learned potential PET-MAD, so the simulation lets it split and rejoin with no saddle, beside any path that has one. DFT didn't test that.", "reaction_energy_eV": {"rev-vdW-DF2": -0.74, "r²SCAN+rVV10": -0.69, "optB88-vdW": -0.77, "RPBE": -0.96}}, {"step": "Al(CH3)2* → Al(CH3)* + CH3*", "times": "7", "rev-vdW-DF2": [-0.82, 0.06, 11.9, 12.0, 12.1], "r²SCAN+rVV10": [-0.79, 0.16, 10.8, 11.1, 11.3], "optB88-vdW": [-0.89, 0.01, 12.4, 12.4, 12.4], "RPBE": [-0.97, 0.07, 11.7, 11.9, 12.0], "bonds_at_the_saddle": "Al–C 2.98 Å", "log10_prefactor": 12.5}, {"step": "Al(CH3)* → Al* + CH3*", "times": "3", "values": "as above"}, {"step": "2 Ni3Al4(s) + Al* → 3 Ni2Al3(s)", "times": "1/3", "reaction_energy_eV": {"rev-vdW-DF2": 0.03, "r²SCAN+rVV10": 0.07, "optB88-vdW": -0.04, "RPBE": 0.07}}, {"step": "AlCl* + CH3* → Al(CH3)Cl*", "times": "2", "rev-vdW-DF2": [0.46, 0.91, 2.5, 4.1, 5.3], "r²SCAN+rVV10": [0.5, 0.96, 2.0, 3.7, 5.0], "optB88-vdW": [0.48, 0.95, 2.1, 3.8, 5.1], "RPBE": [0.6, 1.05, 1.0, 2.9, 4.3], "bonds_at_the_saddle": "Al–C 3.27 Å", "log10_prefactor": 12.2}, {"step": "Al(CH3)Cl* + CH3* → Al(CH3)2Cl*", "times": "2", "values": "as above"}, {"step": "Al(CH3)2Cl* → Al(CH3)2Cl(g)", "times": "2", "values": "as above"}, {"step": "CH3* → CH3(g)", "times": "13", "rev-vdW-DF2": [2.71, 2.71, -12.1, -7.3, -4.0], "r²SCAN+rVV10": [2.61, 2.61, -11.1, -6.5, -3.3], "optB88-vdW": [2.72, 2.72, -12.2, -7.4, -4.1], "RPBE": [2.31, 2.31, -7.9, -3.9, -1.0], "log10_prefactor": 16.5}]}]}, "competing_reactions": {"fastest_steps_of_each_reactant_and_ligand": {"Ni(tmeda)Cl2*": [{"step": "Ni(tmeda)Cl2* → Ni(tmeda)Cl* + Cl*", "rev-vdW-DF2": [-0.32, 0.1, 11.6, 11.7, 11.9], "r²SCAN+rVV10": [-0.29, 0.16, 10.9, 11.2, 11.4], "optB88-vdW": [-0.3, 0.09, 11.6, 11.8, 11.9], "RPBE": [-0.42, 0.08, 11.8, 11.9, 12.0], "bonds_at_the_saddle": "Ni–Cl 3.23 Å", "log10_prefactor": 12.6}, {"step": "Ni(tmeda)Cl2* → NiCl2* + tmeda*", "note": "Its lowest proposed path had no saddle. Any further barrier is the height of a pose on that path over the lowest one.", "rev-vdW-DF2": [0.0, 0.34, 10.1, 10.8, 11.3], "r²SCAN+rVV10": [0.08, 0.41, 9.4, 10.2, 10.8], "optB88-vdW": [0.05, 0.31, 10.5, 11.1, 11.5], "RPBE": [-0.03, 0.23, 11.3, 11.8, 12.2], "log10_prefactor": 13.8}, {"step": "Ni(tmeda)Cl2* + Al(CH3)3* → Ni(tmeda)Cl* + Al(CH3)3Cl*", "note": "Its top isn't a converged saddle, but is held where a learned potential's was.", "rev-vdW-DF2": [-0.1, 0.32, 9.9, 10.5, 10.9], "r²SCAN+rVV10": [-0.06, 0.38, 9.3, 10.0, 10.5], "optB88-vdW": [-0.1, 0.29, 10.2, 10.7, 11.1], "RPBE": [-0.09, 0.53, 7.7, 8.6, 9.3], "log10_prefactor": 13.3}, {"step": "Ni(tmeda)Cl2* → Ni(tmeda)Cl2(g)", "rev-vdW-DF2": [5.21, 5.21, -37.2, -27.6, -21.0], "r²SCAN+rVV10": [4.85, 4.85, -33.4, -24.5, -18.3], "optB88-vdW": [5.31, 5.31, -38.3, -28.6, -21.8], "RPBE": [3.3, 3.3, -16.9, -10.9, -6.7], "log10_prefactor": 18.1}], "Al(CH3)3*": [{"step": "Al(CH3)3* → Al(CH3)2* + CH3*", "rev-vdW-DF2": [-0.74, 0.01, 12.4, 12.4, 12.4], "r²SCAN+rVV10": [-0.69, 0.13, 11.2, 11.4, 11.6], "optB88-vdW": [-0.77, 0.0, 12.7, 12.6, 12.6], "RPBE": [-0.96, 0.0, 13.0, 12.9, 12.9], "bonds_at_the_saddle": "Al–C 3.02 Å", "log10_prefactor": 12.5}, {"step": "Ni(tmeda)Cl2* + Al(CH3)3* → Ni(tmeda)Cl* + Al(CH3)3Cl*", "values": "as above"}, {"step": "Al(CH3)3* → Al(CH3)3(g)", "rev-vdW-DF2": [1.49, 1.49, 3.5, 6.1, 7.9], "r²SCAN+rVV10": [1.74, 1.74, 0.9, 3.9, 6.0], "optB88-vdW": [1.47, 1.47, 3.7, 6.2, 8.0], "RPBE": [0.5, 0.5, 13.0, 13.1, 13.1], "log10_prefactor": 19.2}], "H2*": [{"step": "H2* → H2(g)", "rev-vdW-DF2": [0.04, 0.04, 11.3, 11.2, 11.1], "r²SCAN+rVV10": [0.03, 0.03, 11.4, 11.3, 11.2], "optB88-vdW": [0.05, 0.05, 11.2, 11.1, 11.0], "RPBE": [0.0, 0.0, 11.7, 11.5, 11.4], "log10_prefactor": 11.5}, {"step": "H2* → 2 H*", "rev-vdW-DF2": [-1.0, 0.2, 8.2, 8.5, 8.6], "r²SCAN+rVV10": [-1.13, 0.22, 7.9, 8.3, 8.5], "optB88-vdW": [-1.07, 0.22, 8.0, 8.3, 8.5], "RPBE": [-0.84, 0.32, 6.9, 7.4, 7.7], "bonds_at_the_saddle": "H–H 0.83 Å", "log10_prefactor": 10.2}, {"step": "H2* + Cl* → Cl* + 2 H*", "note": "Its top isn't a converged saddle, but is held where a learned potential's was. No minimum was found for HCl*, whose pieces stand for it.", "rev-vdW-DF2": [-1.0, 1.53, -5.9, -3.1, -1.2], "r²SCAN+rVV10": [-1.13, 1.59, -6.5, -3.7, -1.7], "optB88-vdW": [-1.07, 1.57, -6.3, -3.5, -1.5], "RPBE": [-0.84, 1.5, -5.5, -2.9, -1.0], "log10_prefactor": 10.3}], "tmeda*": [{"step": "tmeda* → tmeda(g)", "values": "as above"}, {"step": "tmeda* → CH3N(CH2)CH2CH2N(CH3)CH3* + H*", "rev-vdW-DF2": [-0.66, 1.21, 2.1, 4.0, 5.4], "r²SCAN+rVV10": [-0.7, 1.26, 1.6, 3.5, 5.0], "optB88-vdW": [-0.74, 1.25, 1.7, 3.7, 5.0], "RPBE": [-0.55, 1.35, 0.7, 2.8, 4.4], "bonds_at_the_saddle": "C–H 1.50 Å", "log10_prefactor": 14.7}, {"step": "tmeda* → CH3N(CH3)CH2CHN(CH3)CH3* + H*", "rev-vdW-DF2": [-0.69, 1.23, 1.5, 3.5, 4.9], "r²SCAN+rVV10": [-0.77, 1.24, 1.3, 3.4, 4.8], "optB88-vdW": [-0.73, 1.3, 0.7, 2.8, 4.3], "RPBE": [-0.51, 1.4, -0.3, 2.0, 3.6], "bonds_at_the_saddle": "C–H 1.52 Å", "log10_prefactor": 14.3}], "CH3*": [{"step": "CH3* → CH2* + H*", "rev-vdW-DF2": [-0.2, 1.3, -0.3, 1.8, 3.4], "r²SCAN+rVV10": [-0.18, 1.35, -0.9, 1.4, 2.9], "optB88-vdW": [-0.26, 1.34, -0.7, 1.5, 3.0], "RPBE": [-0.08, 1.41, -1.5, 0.8, 2.5], "bonds_at_the_saddle": "C–H 1.59 Å", "log10_prefactor": 13.2}, {"step": "CH3* → CH3(g)", "values": "as above"}]}, "the_precursor_alone": {"about": "One dose and purge of the precursor on the clean face at 400 °C, in rev-vdW-DF2's simulation.", "gases_given_off_less_taken_up_per_nm2": {"HCl(g)": 28, "Ni(tmeda)Cl2(g)": -23, "tmeda(g)": 15, "CH3N(CH3)CH2CHNCH3(g)": 7.4, "H2(g)": 3.1, "AlCl3(g)": 3.1, "CH3N(CH3)CH2CH2NCH2(g)": 0.76}, "left_on_each_nm2": {"Ni*": 12, "C*": 8.1, "AlCl3*": 3.0, "Cl*": 0.87}, "one_of_its_routes": "Ni(tmeda)Cl2(g) → Ni(s) + 1/2 tmeda(g) + 1/2 CH3N(CH3)CH2CHNCH3(g) + 2 HCl(g) + 1/2 C*", "steps": [{"step": "Ni(tmeda)Cl2(g) → Ni(tmeda)Cl2*", "values": "as above"}, {"step": "Ni(tmeda)Cl2* → Ni(CH3N(CH2)CH2CH2N(CH3)CH3)Cl2* + H*", "times": "1/2", "rev-vdW-DF2": [-0.83, 1.05, 3.6, 5.2, 6.3], "r²SCAN+rVV10": [-0.92, 1.05, 3.5, 5.1, 6.3], "optB88-vdW": [-0.9, 1.11, 2.9, 4.6, 5.9], "RPBE": [-0.69, 1.22, 1.7, 3.6, 5.0], "bonds_at_the_saddle": "C–H 1.48 Å", "log10_prefactor": 14.4}, {"step": "Ni(CH3N(CH2)CH2CH2N(CH3)CH3)Cl2* → NiCl2* + CH3N(CH2)CH2CH2N(CH3)CH3*", "times": "1/2", "rev-vdW-DF2": [0.18, 0.82, 6.8, 8.2, 9.2], "r²SCAN+rVV10": [0.29, 0.93, 5.6, 7.3, 8.4], "optB88-vdW": [0.2, 0.83, 6.7, 8.1, 9.2], "RPBE": [0.11, 0.51, 10.0, 10.9, 11.5], "bonds_at_the_saddle": "Ni–N 3.78 Å", "log10_prefactor": 15.4}, {"step": "Ni(tmeda)Cl2* → NiCl2* + tmeda*", "times": "1/2", "values": "as above"}, {"step": "CH3N(CH2)CH2CH2N(CH3)CH3* → CH3N(CH3)CH2CH2NCH3* + CH2*", "times": "1/2", "rev-vdW-DF2": [-1.1, 1.0, 4.3, 6.0, 7.2], "r²SCAN+rVV10": [-1.17, 0.94, 5.0, 6.6, 7.7], "optB88-vdW": [-1.16, 0.91, 5.2, 6.8, 7.9], "RPBE": [-1.16, 0.97, 4.7, 6.4, 7.5], "bonds_at_the_saddle": "C–N 2.42 Å", "log10_prefactor": 14.8}, {"step": "tmeda* → tmeda(g)", "times": "1/2", "values": "as above"}, {"step": "CH3N(CH3)CH2CH2NCH3* → CH3N(CH3)CH2CHNCH3* + H*", "times": "1/2", "rev-vdW-DF2": [-0.66, 0.88, 5.7, 7.0, 8.0], "r²SCAN+rVV10": [-0.72, 0.95, 4.9, 6.4, 7.4], "optB88-vdW": [-0.74, 0.86, 5.8, 7.2, 8.1], "RPBE": [-0.53, 0.89, 5.5, 6.9, 7.9], "bonds_at_the_saddle": "C–H 1.79 Å", "log10_prefactor": 14.8}, {"step": "CH3N(CH3)CH2CHNCH3* → CH3N(CH3)CH2CHNCH3(g)", "times": "1/2", "rev-vdW-DF2": [3.45, 3.45, -15.4, -9.2, -4.8], "r²SCAN+rVV10": [3.74, 3.74, -18.5, -11.7, -7.0], "optB88-vdW": [3.56, 3.56, -16.5, -10.1, -5.6], "RPBE": [1.77, 1.77, 2.5, 5.6, 7.7], "log10_prefactor": 21.2}, {"step": "NiCl2* → NiCl* + Cl*", "rev-vdW-DF2": [-0.15, 0.16, 10.9, 11.2, 11.5], "r²SCAN+rVV10": [-0.08, 0.22, 10.3, 10.8, 11.0], "optB88-vdW": [-0.17, 0.16, 11.0, 11.3, 11.5], "RPBE": [-0.2, 0.15, 11.1, 11.3, 11.5], "bonds_at_the_saddle": "Ni–Cl 2.92 Å", "log10_prefactor": 12.7}, {"step": "NiCl* → Ni* + Cl*", "rev-vdW-DF2": [-0.03, 0.32, 9.2, 9.8, 10.2], "r²SCAN+rVV10": [0.07, 0.41, 8.3, 9.0, 9.5], "optB88-vdW": [-0.06, 0.31, 9.3, 9.9, 10.3], "RPBE": [-0.04, 0.34, 9.0, 9.6, 10.1], "bonds_at_the_saddle": "Ni–Cl 2.93 Å", "log10_prefactor": 12.6}, {"step": "CH2* → CH* + H*", "times": "1/2", "rev-vdW-DF2": [0.05, 1.64, -2.3, 0.5, 2.5], "r²SCAN+rVV10": [0.01, 1.76, -3.5, -0.5, 1.6], "optB88-vdW": [0.02, 1.67, -2.6, 0.3, 2.3], "RPBE": [0.07, 1.71, -3.0, -0.1, 2.0], "bonds_at_the_saddle": "C–H 1.61 Å", "log10_prefactor": 15.0}, {"step": "CH* → C* + H*", "times": "1/2", "rev-vdW-DF2": [-0.13, 1.45, -1.0, 1.5, 3.3], "r²SCAN+rVV10": [-0.22, 1.47, -1.2, 1.3, 3.1], "optB88-vdW": [-0.16, 1.49, -1.5, 1.1, 2.9], "RPBE": [0.04, 1.63, -3.0, -0.1, 1.9], "bonds_at_the_saddle": "C–H 1.73 Å", "log10_prefactor": 14.2}, {"step": "Cl* + H* → HCl(g)", "times": "2", "note": "No minimum was found for HCl*, whose pieces stand for it.", "rev-vdW-DF2": [2.56, 2.56, -11.8, -7.1, -3.9], "r²SCAN+rVV10": [2.76, 2.76, -13.9, -8.9, -5.4], "optB88-vdW": [2.67, 2.67, -13.0, -8.1, -4.7], "RPBE": [2.1, 2.1, -6.9, -3.1, -0.4], "log10_prefactor": 15.4}, {"step": "Ni* → Ni(s)", "values": "as above"}]}, "by_thermodynamics": {"about": "Each reactant's most favourable overall reaction by itself or with the film, whatever its rate, among the calculated solids and this network's gases, by rev-vdW-DF2's free energy at 300 °C.", "Ni(tmeda)Cl2": {"reaction": "49/6 NiAl(s) + Ni(tmeda)Cl2(g) → 11/6 Ni5Al3(s) + 2/3 AlCl3(s) + 2 AlN(s) + 2 C(s) + 4 CH4(g)", "electronic energy, and free energy at 200, 300 and 400 °C with each gas at 1 bar, in eV": {"rev-vdW-DF2": [-8.1, -10.18, -10.52, -10.87], "r²SCAN+rVV10": [-7.66, -9.73, -10.08, -10.42], "optB88-vdW": [-8.83, -10.91, -11.26, -11.6], "RPBE": [-7.1, -9.17, -9.52, -9.86]}, "agreement": "The functionals agree on the sign at 300 °C, where they differ by up to 1.74 eV, or 17% of its mean size."}, "Al(CH3)3": {"reaction": "2 NiAl(s) + Al(CH3)3(g) → Ni2Al3(s) + 3/4 C(s) + 9/4 CH4(g)", "electronic energy, and free energy at 200, 300 and 400 °C with each gas at 1 bar, in eV": {"rev-vdW-DF2": [-1.76, -2.04, -2.1, -2.16], "r²SCAN+rVV10": [-1.78, -2.06, -2.12, -2.18], "optB88-vdW": [-1.71, -1.98, -2.04, -2.1], "RPBE": [-1.58, -1.86, -1.92, -1.98]}, "agreement": "The functionals agree on the sign at 300 °C, where they differ by up to 0.20 eV, or 10% of its mean size."}, "H2": "none"}, "decomposition_in_the_gas": {"method": "Single points in Gaussian bases in our DFT code, on PBE0-D3(BJ) structures, for the single steps that a search with the learned potential OrbMol-v2 found likeliest. Saddles have transition-state theory's rates, and bonds that break without one a ceiling, from rejoining at every collision. The rates are for 10 Pa of the vapour in 100 Pa of N2, and are forward ones alone, so less is lost where the products rejoin. Surfaces, chains and routes of several steps aren't counted, and can be far faster. Against 5 measured rates of silanes' and aluminium alkyls' eliminations at high pressure, the rates were off by a mean factor of 18.1 in ωB97M-V, 19.8 in PBE0-D3(BJ) and 86.0 in r²SCAN-D4. As free-energy barriers, in ωB97M-V, 8 differences between them of over 0.2 eV (0.68 on average) were 29% off, and 100% had the right sign. So ωB97M-V missed our pass mark (tenfold, with differences under 50% off and 85% right in sign). No transition metal's rate was checked, nor the slowing at low pressure. These rates aren't in the simulation.", "Ni(tmeda)Cl2": {"fastest_at_400_°C": "Ni(tmeda)Cl2 → NiCl2 + tmeda", "doubts": ["Some of these results are doubtful; see the notes after them."], "log10 of a ceiling on the calculated channels' forward rate per second at 200, 300 and 400 °C": {"ωB97M-V": [-6.5, -2.2, 0.9], "PBE0-D3(BJ)": [-5.7, -1.5, 1.4], "r²SCAN-D4": [-5.7, -1.4, 1.5], "ωB97M(2)": [-7.6, -3.0, 0.1], "CCSD(T)": [-9.4, -4.5, -1.1]}, "notes_on_the_results": {"doubts": ["ωB97M-V's energy of Ni(tmeda)Cl2 → NiCl2 + tmeda is 26 kJ/mol below CCSD(T)'s 269 (both electronic), so the main value is unsure."]}}, "Al(CH3)3": {"fastest_at_400_°C": "Al(CH3)3 → Al(CH3)2 + CH3", "log10 of a ceiling on the calculated channels' forward rate per second at 200, 300 and 400 °C": {"ωB97M-V": [-21.6, -14.8, -9.9], "PBE0-D3(BJ)": [-18.9, -12.6, -8.1], "r²SCAN-D4": [-17.6, -11.4, -7.1], "ωB97M(2)": [-21.1, -14.3, -9.6], "CCSD(T)": [-20.3, -13.7, -9.0]}}, "H2": {"fastest_at_400_°C": "H2 → 2 H", "log10 of a ceiling on the calculated channels' forward rate per second at 200, 300 and 400 °C": {"ωB97M-V": [-39.8, -31.6, -25.8], "PBE0-D3(BJ)": [-38.0, -30.1, -24.5], "r²SCAN-D4": [-39.4, -31.3, -25.6], "ωB97M(2)": [-39.8, -31.6, -25.8], "CCSD(T)": [-40.2, -31.9, -26.1]}}}}, "simulated_growth": {"about": "Simulated every 25 °C. Growth is the metal's atoms a nm² in the last cycle, and counts from 0.15. It's unlimited, as in chemical vapour deposition, if it's over 30 or if a dose of the precursor by itself still deposits over a quarter as much after 200 to 1,900 s of it, on the shared steps, which lack any traps or routes that this cycle's add. That deposit may then still be changing, by tenfold or more. What one reactant deposits otherwise is named at about that share, and etching is a net loss of the metal. Such rates assume an endless supply of gas. Self-limited growth needn't be saturated, since the cycle may clear the residues that stop a reactant by itself. A window is where growth is self-limited, the metal's share of the deposit is within 9 at.% of the film's, the precursor doesn't go on depositing with its residues, and no foreign solid is named. One is named only if it's favoured at the end of every dose (in unlimited growth, of the precursor's), among the elements and the incomplete set of compounds, nearly all binary, that were calculated. The face also has to hold over one atom a nm² of each of its foreign elements, even if only in whole ligands, so a solid may be favoured within a window too. Of several, the one that gains most for each of its atoms is named, though another may be more stable. Where the cycles swing, and no solid passes that test in all of them, one that passes it in over half of them is named. Wherever growth passed those tests as self-limited, up to five cycles were also run with the precursor's dose 100 times as long, and likewise with that of any co-reactant with Al or Zn. The precursor's part of a deposit is its metal, and that co-reactant's is all the rest. Unless that part was then under 4.5 atoms a nm², or under 7.5 times the usual growth, whole runs followed with the dose 10 and 100 times as long, and one that swings gives its mean. A rise from one length to the next is steep if each usual dose's length adds over 0.15 atoms a nm², and over a quarter of the usual growth. Growth doesn't count as self-limited where that part passes 45 atoms a nm² (80 for the precursor on a metal, with a co-reactant of Si or B, or with one of Al or Zn where the precursor alone deposits under 0.15) with or after a steep rise, even if it then levels off. Where the hundredfold dose gave under 45, but over 13.5 and over 22.5 times the usual growth, a dose 1,000 times as long was run too, which counts only if its own rise is steep. All those runs start from the clean face, which a longer dose can poison sooner, so a rise can be missed. The amounts are given up to 400 °C, and not for the further runs. All four functionals put every checked deposition from a halide, a carbonyl or RuO4 too far uphill, by about half of its enthalpy's mean size, so a lack of growth, or etching, may be false even where they agree.", "doubt": "Any metal from the precursor by itself grows at this compound face's rates, though it would soon cover the face, so such growth may be false. As the precursor lands, a ligand already lets go of much of its hold on the metal, so its binding includes that, and its first barriers aren't those of the whole molecule. Whether a search finds such a form is partly chance, and can make similar precursors' binding differ by over 2 eV. The precursor's carbon has no sink in the model's main runs, so any that stays shuts the face, and limits the growth by assumption. A lack of deposition by the precursor alone, or a window's upper end, is therefore no sign that it's stable. In the other limit, if its carbon can also become graphite with no barrier, which may be too easy, the precursor alone first goes on depositing at 350 °C in rev-vdW-DF2. Only bare C atoms and chains become graphite, so any other fragments can jam the face, and delay that by over 100 K. Each functional takes free Ni(tmeda)Cl2 at its own lowest spin, with 0 unpaired electrons in rev-vdW-DF2, but 2 in r²SCAN+rVV10 and 2 in RPBE. On the face they all began from rev-vdW-DF2's spin, so one that favours another may bind it too weakly, by up to several tenths of an eV. At 400 °C in rev-vdW-DF2 the cycles don't settle, but swing, and their mean is given. Such swings need the model's uniform layer, and may not be real. In rev-vdW-DF2 at 400 °C a dose converts or removes nearly all of the main solid in the one layer within reach, so with a deeper reach it might go on. Near or below the simulated amounts of C*, DFT's layers rebuild the face or react, so their saturation is unsure, and a real face may go on reacting.", "rev-vdW-DF2": {"outcomes": {"50 to 275 °C": "no growth of NiAl, with solid C favoured", "300 °C": "self-limited growth, with solid C favoured", "325 °C": "self-limited growth, off the film's composition, with solid C favoured", "350 to 375 °C": "growth, off the film's composition, with solid C favoured; the co-reactant by itself, from the clean face, goes on depositing its own metal", "400 to 425 °C": "growth, off the film's composition, with solid C favoured; a dose converts or removes nearly all of the main solid within reach, so the amounts may depend on that assumed depth; the co-reactant by itself, from the clean face, goes on depositing its own metal", "450 °C": "the cycles deposit an excess of the co-reactant's metal, off the film's composition, with solid C favoured; a dose converts or removes nearly all of the main solid within reach, so the amounts may depend on that assumed depth; the co-reactant by itself, from the clean face, goes on depositing its own metal", "475 to 575 °C": "unlimited growth, off the film's composition, with solid C favoured; a dose converts or removes nearly all of the main solid within reach, so the amounts may depend on that assumed depth; the co-reactant by itself, from the clean face, goes on depositing its own metal", "600 to 625 °C": "unlimited growth, off the film's composition, with solid C favoured; a dose converts or removes nearly all of the main solid within reach, so the amounts may depend on that assumed depth; the co-reactant by itself, from the clean face, goes on depositing its own metal; the precursor by itself deposits more if its residues can form Ni3C (which is unstable to its elements at 300 °C, and so stands for an impure film)", "650 °C": "unlimited growth, off the film's composition, with solid C favoured; a dose converts or removes nearly all of the main solid within reach, so the amounts may depend on that assumed depth; the co-reactant by itself, from the clean face, goes on depositing its own metal"}, "°C": [100, 150, 200, 250, 300, 350, 400], "Ni in a cycle": [0, 0.01, 0.059, 0.09, 0.32, 0.54, 1.5], "Al in a cycle": [0, 0.0065, 0.035, 0.093, 0.43, 0.87, 4.2], "Ni from the precursor alone, with no sink for its carbon": [0, 0.011, 0.011, 0, 0, 0], "Ni from the precursor alone, if its residues can form solids, and its carbon graphite, with no barrier": [0, 0.011, 0.024, 0.074, 0.17, 8.1], "atoms from Al(CH3)3 alone, in one dose after a long exposure of the clean face": [0, 0, 0, 0.019, 0.01, 0.36, 3.6], "atoms a nm² in a cycle with longer doses of Al(CH3)3": {"325 °C": {"times as long": [1, 10, 100], "Ni": [0.73, 1.3, 2.2], "Al": [1.1, 2.1, 8.6]}}, "still_changing_in_the_last_cycle": "200 to 225 °C", "earlier_cycles_that_did_grow_where_the_last_doesn't,_if_ten_or_more": {"225 °C": 16, "250 °C": 13}, "where_the_layer_swings_from_cycle_to_cycle_so_that_the_last_ones'_mean_is_given": "400 °C", "C left in broken ligands by its first dose": [7.3, 8.1, 7.2, 5.2, 2.5, 2.1, 8.2], "at_275_°C_where_the_cycles_give_no_growth": {"left_on_each_nm2": {"CH2*": 8.5, "Al(CH3)*": 3.4, "Al*": 2.3, "CHCHN*": 0.36}, "most_limiting_step": "2 CH2* → C2H4*, in the dose and purge of Al(CH3)3. Its barrier on the bare face is 2.02 eV. Made ten times faster both ways, it raises the growth a few cycles later from 0.12 to 0.34, the most of 24 tried that pile up no residue. Over the last 20 of 200 more cycles the mean growth is 0.34 with that haste, and 0.12 without."}}, "r²SCAN+rVV10": {"°C": [100, 150, 200, 250, 300, 350, 400], "Ni in a cycle": [0.023, 0.96, 8.3], "Al in a cycle": [0.031, 0.63, 7.7, 65], "Ni from the precursor alone, with no sink for its carbon": [-0.0068, 0.0095, 0.019, 0, 0.029, 0.019, 0], "Ni from the precursor alone, if its residues can form solids, and its carbon graphite, with no barrier": [-0.0068, 0.0095, 0.019, 0, 0.098, 0.58], "atoms from Al(CH3)3 alone, in one dose after a long exposure of the clean face": [0, 0, 0, 0.039, 0.73, 6.6, 55], "still_changing_in_the_last_cycle": "75, 125 and 450 to 500 °C", "earlier_cycles_that_did_grow_where_the_last_doesn't,_if_ten_or_more": {"100 °C": 10, "150 °C": 18}, "C left in broken ligands by its first dose": [9.8, 9.6, 8.1, 4.7, 2.6, 2.3, 3.6], "at_300_°C_where_the_cycles_give_no_growth": {"left_on_each_nm2": {"Al*": 9.0, "CH2*": 8.9, "Al(CH3)*": 5.2, "C*": 0.17}, "most_limiting_step": "CH3* → CH2* + H*, in the dose and purge of Al(CH3)3. Its barrier on the bare face is 1.35 eV. Made ten times faster both ways, it raises the growth a few cycles later from 0.14 to 0.37, the most of 32 tried that pile up no residue. Over the last 20 of 200 more cycles the mean growth is 0.34 with that haste, and 0.14 without."}}, "optB88-vdW": {"outcomes": {"50 to 250 °C": "no growth of NiAl, with solid C favoured", "275 to 300 °C": "self-limited growth, with solid C favoured", "325 °C": "self-limited growth, off the film's composition, with solid C favoured", "350 to 425 °C": "growth, off the film's composition, with solid C favoured; the co-reactant by itself, from the clean face, goes on depositing its own metal", "450 °C": "the cycles deposit an excess of the co-reactant's metal, off the film's composition, with solid C favoured; a dose converts or removes nearly all of the main solid within reach, so the amounts may depend on that assumed depth; the co-reactant by itself, from the clean face, goes on depositing its own metal", "475 to 650 °C": "unlimited growth, off the film's composition, with solid C favoured; a dose converts or removes nearly all of the main solid within reach, so the amounts may depend on that assumed depth; the co-reactant by itself, from the clean face, goes on depositing its own metal"}, "°C": [100, 150, 200, 250, 300, 350, 400], "Ni in a cycle": [0, 0.013, 0.025, 0.13, 0.34, 0.88, 0.34], "Al in a cycle": [0, 0.012, 0.027, 0.13, 0.48, 1.4, 2.2], "Ni from the precursor alone, with no sink for its carbon": [0, -0.019, 0.011, 0.021, 0, 0, 0], "Ni from the precursor alone, if its residues can form solids, and its carbon graphite, with no barrier": [0, -0.019, 0.011, 0.024, 0.072, 0.29, 2.1], "atoms from Al(CH3)3 alone, in one dose after a long exposure of the clean face": [0, 0, 0, 0, 0.02, 0.29, 2.7], "atoms a nm² in a cycle with longer doses of Al(CH3)3": {"300 °C": {"times as long": [1, 10, 100], "Ni": [0.34, 2.1, 3.5], "Al": [0.48, 3.2, 6.1]}, "325 °C": {"times as long": [1, 10, 100], "Ni": [0.82, 2.2, 3.2], "Al": [1.2, 3.4, 9.3]}}, "still_changing_in_the_last_cycle": "75, 150 and 200 °C", "earlier_cycles_that_did_grow_where_the_last_doesn't,_if_ten_or_more": {"250 °C": 24}, "C left in broken ligands by its first dose": [7.5, 4.5, 4.2, 3.2, 0.94, 1.1, 2.8], "at_250_°C_where_the_cycles_give_no_growth": {"left_on_each_nm2": {"CH2*": 8.4, "Al(CH3)*": 2.2, "Ni*": 1.4, "Al*": 0.41}, "most_limiting_step": "CH3* → CH3(g), in the dose and purge of Al(CH3)3. Its barrier on the bare face is 2.72 eV. Made ten times faster both ways, it raises the growth a few cycles later from 0.13 to 0.5, the most of 24 tried that pile up no residue. Over the last 20 of 200 more cycles the mean growth is 0.51 with that haste, and 0.13 without."}}, "RPBE": {"outcomes": {"50 to 75 °C": "no growth of NiAl", "100 °C": "self-limited growth, off the film's composition", "125 to 200 °C": "no growth of NiAl, with solid C favoured", "225 to 250 °C": "self-limited growth, with solid C favoured", "275 to 325 °C": "self-limited growth, with solid C favoured; a dose converts or removes nearly all of the main solid within reach, so the amounts may depend on that assumed depth", "350 °C": "self-limited growth, off the film's composition, with solid C favoured; a dose converts or removes nearly all of the main solid within reach, so the amounts may depend on that assumed depth", "375 °C": "growth, off the film's composition, with solid C favoured; a dose converts or removes nearly all of the main solid within reach, so the amounts may depend on that assumed depth; the deposit rises steeply with a longer dose of Al(CH3)3, to several layers", "400 to 425 °C": "growth, off the film's composition, with solid C favoured; a dose converts or removes nearly all of the main solid within reach, so the amounts may depend on that assumed depth; the co-reactant by itself, from the clean face, goes on depositing its own metal", "450 to 475 °C": "the cycles deposit an excess of the co-reactant's metal, off the film's composition, with solid C favoured; a dose converts or removes nearly all of the main solid within reach, so the amounts may depend on that assumed depth; the co-reactant by itself, from the clean face, goes on depositing its own metal", "500 to 550 °C": "unlimited growth, off the film's composition, with solid C favoured; a dose converts or removes nearly all of the main solid within reach, so the amounts may depend on that assumed depth; the co-reactant by itself, from the clean face, goes on depositing its own metal", "575 to 650 °C": "the cycles deposit an excess of the co-reactant's metal, off the film's composition, with solid C favoured; a dose converts or removes nearly all of the main solid within reach, so the amounts may depend on that assumed depth; the co-reactant by itself, from the clean face, goes on depositing its own metal"}, "°C": [100, 150, 200, 250, 300, 350, 400], "Ni in a cycle": [0.16, 0.038, 0.019, 4.9, 14, 19, 23], "Al in a cycle": [0, 0.039, 0.022, 5.0, 15, 28, 39], "Ni from the precursor alone, with no sink for its carbon": [0, 0.0077, 0, 0, 0, 0.0055, 0], "Ni from the precursor alone, if its residues can form solids, and its carbon graphite, with no barrier": [0, 0.0077, 0, 0, 0, 0.0055, 0], "atoms from Al(CH3)3 alone, in one dose after a long exposure of the clean face": [0.0064, 0, 0.0058, 0.019, 0.22, 0.68, 6.3], "atoms a nm² in a cycle with longer doses of Al(CH3)3": {"325 °C": {"times as long": [1, 10, 100], "Ni": [15, 22, 28], "Al": [20, 39, 130]}, "350 °C": {"times as long": [1, 10, 100], "Ni": [19, 24, 29], "Al": [28, 62, 210]}, "375 °C": {"times as long": [1, 10, 100], "Ni": [22, 28, 30], "Al": [33, 98, 290]}}, "still_changing_in_the_last_cycle": "50, 100 and 150 to 200 °C", "earlier_cycles_that_did_grow_where_the_last_doesn't,_if_ten_or_more": {"125 °C": 54, "175 °C": 18, "200 °C": 17}, "where_the_layer_swings_from_cycle_to_cycle_so_that_the_last_ones'_mean_is_given": "250 °C", "C left in broken ligands by its first dose": [0, 0, 0, 0, 0, 0, 0], "at_75_°C_where_the_cycles_give_no_growth": {"left_on_each_nm2": {"Ni*": 12, "CH3*": 6.8, "H*": 3.6, "CH2*": 0.71}, "most_limiting_step": "CH3* → CH3(g), in the dose and purge of Al(CH3)3. Its barrier on the bare face is 2.31 eV. Made ten times faster both ways, it raises the growth a few cycles later from 0.057 to 0.2, the most of 10 tried that pile up no residue. Over the last 20 of 200 more cycles the mean growth is 0.19 with that haste, and 0.052 without."}}, "rev-vdW-DF2, if every adsorbate crowds every other": {"50 °C": "no growth of NiAl", "75 °C": "no growth of NiAl, with solid C favoured", "100 to 125 °C": "no growth of NiAl", "150 to 300 °C": "no growth of NiAl, with solid C favoured", "325 °C": "self-limited growth, off the film's composition, with solid C favoured", "350 °C": "growth, off the film's composition, with solid C favoured; the co-reactant by itself, from the clean face, goes on depositing its own metal", "375 to 500 °C": "growth, off the film's composition, with solid C favoured; a dose converts or removes nearly all of the main solid within reach, so the amounts may depend on that assumed depth; the co-reactant by itself, from the clean face, goes on depositing its own metal", "525 °C": "the cycles deposit an excess of the co-reactant's metal, off the film's composition, with solid C favoured; a dose converts or removes nearly all of the main solid within reach, so the amounts may depend on that assumed depth; the co-reactant by itself, from the clean face, goes on depositing its own metal; the precursor by itself deposits more if its residues can form Ni3C (which is unstable to its elements at 300 °C, and so stands for an impure film)", "550 °C": "unlimited growth, off the film's composition, with solid C favoured; a dose converts or removes nearly all of the main solid within reach, so the amounts may depend on that assumed depth; the co-reactant by itself, from the clean face, goes on depositing its own metal; the precursor by itself deposits more if its residues can form Ni3C (which is unstable to its elements at 300 °C, and so stands for an impure film)", "575 to 650 °C": "unlimited growth, off the film's composition, with solid C favoured; a dose converts or removes nearly all of the main solid within reach, so the amounts may depend on that assumed depth; the co-reactant by itself, from the clean face, goes on depositing its own metal"}, "rev-vdW-DF2, if a metal atom can join or leave the film with one halogen, as at a kink": {"50 to 275 °C": "no growth of NiAl, with solid C favoured", "300 °C": "self-limited growth, with solid C favoured", "325 °C": "self-limited growth, off the film's composition, with solid C favoured", "350 to 375 °C": "growth, off the film's composition, with solid C favoured; the co-reactant by itself, from the clean face, goes on depositing its own metal", "400 to 425 °C": "growth, off the film's composition, with solid C favoured; a dose converts or removes nearly all of the main solid within reach, so the amounts may depend on that assumed depth; the co-reactant by itself, from the clean face, goes on depositing its own metal", "450 °C": "the cycles deposit an excess of the co-reactant's metal, off the film's composition, with solid C favoured; a dose converts or removes nearly all of the main solid within reach, so the amounts may depend on that assumed depth; the co-reactant by itself, from the clean face, goes on depositing its own metal", "475 to 575 °C": "unlimited growth, off the film's composition, with solid C favoured; a dose converts or removes nearly all of the main solid within reach, so the amounts may depend on that assumed depth; the co-reactant by itself, from the clean face, goes on depositing its own metal", "600 to 625 °C": "unlimited growth, off the film's composition, with solid C favoured; a dose converts or removes nearly all of the main solid within reach, so the amounts may depend on that assumed depth; the co-reactant by itself, from the clean face, goes on depositing its own metal; the precursor by itself deposits more if its residues can form Ni3C (which is unstable to its elements at 300 °C, and so stands for an impure film)", "650 °C": "unlimited growth, off the film's composition, with solid C favoured; a dose converts or removes nearly all of the main solid within reach, so the amounts may depend on that assumed depth; the co-reactant by itself, from the clean face, goes on depositing its own metal"}}, "one_simulated_cycle": {"about": "Cycle 100 of rev-vdW-DF2's simulation at 325 °C, on each nm². Only the largest amounts are given.", "doses": [{"dose": "Ni(tmeda)Cl2", "gases_given_off_less_taken_up": {"H2(g)": 2.5, "Ni(tmeda)Cl2(g)": -0.73, "tmeda(g)": 0.64, "Al(CH3)2Cl(g)": 0.26, "CH3N(CH3)CH2CHNCH3(g)": 0.065, "Al(CH3)Cl2(g)": 0.049, "C2H4(g)": 0.032}, "left_after_its_purge": {"C*": 5.4, "CH2*": 3.7, "Al*": 2.7, "Al(CH3)*": 2.5, "AlCl*": 0.36, "Al(CH3)Cl2*": 0.23}, "change_in_solids": {"Ni2Al3(s)": -0.55, "NiAl(s)": 0.54, "Ni3Al4(s)": 0.43}}, {"dose": "Al(CH3)3", "gases_given_off_less_taken_up": {"CH3(g)": 4.2, "Al(CH3)3(g)": -2.8, "H2(g)": 2.4, "Al(CH3)2Cl(g)": 1.1, "AlH(CH3)2(g)": 0.27, "C2H4(g)": 0.16, "C2H2(g)": 0.054}, "left_after_its_purge": {"C*": 7.7, "Al(CH3)*": 3.8, "Al*": 3.1, "CH2*": 1.3}, "change_in_solids": {"Ni2Al3(s)": 0.65, "NiAl(s)": -0.46, "Ni3Al4(s)": -0.28}}, {"dose": "H2", "gases_given_off_less_taken_up": {"H2(g)": -4.9, "CH4(g)": 0.27, "Al(CH3)3(g)": 0.013}, "left_after_its_purge": {"CH2*": 6.2, "Al*": 3.5, "Al(CH3)*": 3.3, "C*": 2.9, "H*": 0.053}, "change_in_solids": {"Ni2Al3(s)": 0.21, "Ni3Al4(s)": -0.12, "NiAl(s)": -0.071}}]}, "simulated_window_up_to_400_°C": {"rev-vdW-DF2": "none", "r²SCAN+rVV10": "none", "optB88-vdW": "none", "RPBE": "none", "agreement": "No functional has one.", "rev-vdW-DF2, if every adsorbate crowds every other": "none", "rev-vdW-DF2, if the steps whose tops weren't found have no barrier": "none", "rev-vdW-DF2, if a metal atom can join or leave the film with one halogen, as at a kink": "none", "self-limited growth, without the window's other conditions": {"rev-vdW-DF2": "300 to 325 °C", "r²SCAN+rVV10": "none", "optB88-vdW": "275 to 325 °C", "RPBE": "100 and 225 to 350 °C"}}}